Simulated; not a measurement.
{"formula": "Sr3Ti2O7", "space_group": "I4/mmm", "property": "the gap and the moments in a hybrid functional", "method": {"name": "a hybrid functional, starting from the crystal as relaxed in r²SCAN", "program": "dft", "settings": {"hybrid": "r2SCANh"}, "run_in": "r²SCANh", "as_run": ["The DFT code calculated the crystal as relaxed in r²SCAN, with no atom moved, in r²SCANh, which has 10% exact exchange at every range, with the rest of exchange and correlation from r²SCAN."], "in_general": "Bands and any moments are made self-consistent in the hybrid from the ground state's magnetic order, with atoms held and without spin–orbit coupling. The less a crystal screens, the more exact exchange it needs. In our tests against 125 nonmagnetic solids' measured gaps, HSE06 was mostly nearer where PBE0 gave under 5 eV, which averaged 0.5 too wide. PBE0 was nearer above. Beyond 6.5 eV both fell short. The DFT code gives the levels and the moments, and our own scripts find the band edges among them."}, "notes": ["The DFT code calculated the crystal as relaxed in r²SCAN, with no atom moved, in r²SCANh, which has 10% exact exchange at every range, with the rest of exchange and correlation from r²SCAN."], "structure": {"cell": {"a": 3.902, "c": 20.343}, "sites": [["Sr", "2a", 0, 0, 0], ["Sr", "4e", 0, 0, 0.1843], ["Ti", "4e", 0, 0, 0.4024], ["O", "2b", 0, 0, 0.5], ["O", "4e", 0, 0, 0.3064], ["O", "8g", 0, 0.5, 0.0961]], "relaxed_in": "r²SCAN", "starting_structure": "a measured one from the Crystallography Open Database"}, "values": {"band_gap_by_r²SCANh_in_eV": 3.18}, "notes_on_the_results": {"notes": ["Band gap (r²SCANh): 3.18 eV, indirect, from the zone-boundary point k = (0.5, 0.5, 0) to Γ. The least direct gap is 3.46 eV, at Γ. r²SCAN's own gap is 2.35 eV, and its least direct gap is 2.62 eV. Here k is in the reciprocal axes of the conventional cell."]}, "run_times": {"this_calculation": ["r²SCANh single point with band energies (12 atoms, 64 k-points, bands at 4 k-points): 18 s on 16 vCPUs (AMD EPYC)."]}}